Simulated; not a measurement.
{"formula": "RbZn2(HPO4)(PO4)", "space_group": "P-1", "property": "surface energy and band edges", "of": {"face": "(0 1 1)", "termination": "Rb, with O at 0.15 Å and PO at 1.57 Å beneath it as cut"}, "method": {"name": "r²SCAN on a slab", "program": "dft"}, "notes": ["The cut isn't flat, but goes round some atoms.", "The cut breaks 10.0 Rb–O (2.92 to 3.25 Å) and 3.3 Zn–O (1.91 Å) bonds per nm², for the two new faces together.", "The slab is bare and stoichiometric. A learned potential (PET-OMat) chose its cut and starting positions, from which r²SCAN relaxed it.", "The remaining notes are on the crystal's structure and ground state.", "The gap in r²SCAN is typically 20 to 30% too narrow, by our tests."], "caution": "Some of these results are doubtful; see the notes after them.", "values": {"surface_energy_J_per_m2": null, "ionisation_energy_eV": null, "electron_affinity_eV": null}, "structure": {"cell": {"a": 5.237, "b": 8.87, "c": 9.76, "alpha": 75.36, "beta": 77.3, "gamma": 73.74}, "sites": [["Rb", "2i", 0.2079, 0.2064, 0.3213], ["Zn", "2i", 0.1144, 0.1166, 0.7734], ["Zn", "2i", 0.3094, 0.3887, 0.8883], ["H", "2i", 0.44, 0.5797, 0.5963], ["P", "2i", 0.17, 0.7443, 0.9506], ["P", "2i", 0.3876, 0.7471, 0.3862], ["O", "2i", 0.0282, 0.2686, 0.9021], ["O", "2i", 0.0706, 0.9046, 0.8528], ["O", "2i", 0.0849, 0.7971, 0.3863], ["O", "2i", 0.1475, 0.6116, 0.8823], ["O", "2i", 0.4285, 0.6951, 0.5493], ["O", "2i", 0.4557, 0.7265, 0.9757], ["O", "2i", 0.4732, 0.3983, 0.6844], ["O", "2i", 0.4834, 0.1119, 0.6801]], "relaxed_in": "r²SCAN", "starting_structure": "a measured one from the Crystallography Open Database", "slab": {"atoms": 56, "thickness_A": 13.9, "surface_cell": {"a": 5.24, "b": 11.41, "gamma": 88.3}}}, "ground_state": {"method": "r²SCAN", "program": "dft", "energy_above_hull_meV_per_atom": 0, "magnetic_order": "none"}, "notes_on_the_results": {"notes": ["More than 3.5 Å below the face, neighbouring atoms move 0.5 Å against each other as the slab relaxes, so it may no longer be a piece of this crystal. So its figures are unreliable, and none is given as a value."], "on_the_method": {"known_error": "None applies, since it gives no value."}}, "run_times": {"this_property": ["The learned potential PET-OMat, first guess at the structure, which DFT may not use (28 atoms): 12 s on 4 vCPUs (AMD EPYC).", "The learned potential PET-OMat, screening and relaxations of candidate slabs, 3 runs (at most 128 atoms): from 3.2 min (1 face) to 20 min (15 faces) on 16 vCPUs (AMD EPYC), summing to 31 min.", "r²SCAN relaxation in a fixed cell, 7 runs (8 k-points, cell with vacuum): from 27 s (56 atoms, 9 steps) to 1.8 min (84 atoms, 6 steps) on 16 vCPUs, summing to 6.6 min.", "r²SCAN single point, 13 runs: from 10 s (28 atoms, 32 k-points) to 1.7 min (84 atoms, 12 k-points, cell with vacuum) on 16 vCPUs (Intel Xeon), summing to 7.2 min.", "r²SCAN single point with band energies, 3 runs (84 atoms, 12 k-points, cell with vacuum): from 79 s (bands at 22 k-points) to 2.5 min (bands at 29 k-points) on 16 vCPUs (Intel Xeon), summing to 6.0 min.", "r²SCAN single point with band energies, 2 runs (28 atoms, bands at 1 k-point): 18 s (18 k-points) and 20 s (20 k-points) on 4 vCPUs (Intel Xeon).", "HSE06 single point with band energies (28 atoms, 18 k-points, bands at 1 k-point): 25 s on 16 vCPUs (Intel Xeon).", "HSE06 single point, 3 runs (56 atoms, 6 k-points, cell with vacuum): 2.2 to 2.6 min each on 16 vCPUs (Intel Xeon), summing to 7.3 min.", "Together these used 16 vCPU-hours.", "These runs were for 4 cuts of its faces together."]}}